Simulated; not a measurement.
{"formula": "SrNiRuO6", "space_group": "C2", "property": "magnetic ordering temperature, exchange couplings and magnons", "method": {"name": "r²SCAN+U (U = 2.4 eV on Ni) fit to collinear orders' energies, with a classical Monte Carlo", "program": "The DFT code and UppASD 6.0.2", "known_error": "On oxides and fluorides with a U it was mostly too low, and came within a quarter of the measured ordering temperature for 7 of 9 in our first test but only 1 of 11 in a second, where it gave 0.1 to 2 times the measured one, and it was far too high for a ferromagnetic iodide."}, "notes": ["These values belong to the calculated collinear order, which may well not be the real one, and another order would have others.", "The couplings are from the energies of collinear orders, with the relaxed crystal held. 26 runs were made, in cells of up to 36 atoms. The k-meshes have 40 to 108 points.", "The Curie–Weiss temperature is much rougher than an ordering temperature, and can have the wrong sign where couplings compete.", "A coupling's neighbours are the number of such pairs that an atom of its first site has, on average.", "With the same couplings, quantum spins S would have mean-field and Curie–Weiss temperatures (S + 1)/S times as large as these classical ones.", "With a U the couplings and magnons may still be too strong. Classical spins order too low, which can hide that in the temperature.", "The remaining notes are on the crystal's structure and ground state.", "r²SCAN+U can choose the wrong magnetic order, or give one to a crystal that really has none."], "caution": "The crystal's structure or ground state is in some doubt; see the notes after the results.", "structure": {"cell": {"a": 4.941, "b": 8.76, "c": 5.373, "beta": 91.28}, "sites": [["Sr", "2a", 0, 0, 0], ["Ni", "2b", 0, 0.3349, 0.5], ["Ru", "2b", 0, 0.6626, 0.5], ["O", "4c", 0.1197, 0.4965, 0.3062], ["O", "4c", 0.1898, 0.8134, 0.3028], ["O", "4c", 0.1877, 0.1983, 0.3045]], "relaxed_in": "r²SCAN+U (U = 2.4 eV on Ni)", "starting_structure": "a calculated one from the Alexandria database"}, "values": {"curie_temperature_K": 44, "mean_field_temperature_K": 71, "curie_weiss_temperature_K": 71, "model_keeps_the_order": true, "magnon_bandwidth_meV": 31, "spin_wave_stiffness_meV_Å2": 47, "exchange_stiffness_pJ_per_m": 0.33, "mean_spins_with_what_they_induce_μB": {"Ru": 2.0}, "chief_couplings": [{"pair": "Ru–Ru", "distance_Å": 4.94, "neighbours": 2, "J_meV": 3.34}, {"pair": "Ru–Ru", "distance_Å": 5.03, "neighbours": 4, "J_meV": 2.68}, {"pair": "Ru–Ru", "distance_Å": 5.37, "neighbours": 2, "J_meV": -1.26}, {"pair": "Ru–Ru", "distance_Å": 7.32, "neighbours": 4, "J_meV": 0.71}, {"pair": "Ru–Ru", "distance_Å": 7.38, "neighbours": 2, "J_meV": 0.1}, {"pair": "Ru–Ru", "distance_Å": 8.61, "neighbours": 4, "J_meV": 0.08}]}, "ground_state": {"method": "r²SCAN+U", "program": "dft", "energy_above_hull_meV_per_atom": 74, "magnetic_order": "ferromagnetic", "kind_of_order_is_decided_in_this_method": false}, "notes_on_the_results": {"notes": ["They are fitted to E = −Σ J e·e over pairs of unit vectors, so a positive J favours parallel spins. There are 9 couplings, out to 8.8 Å, which take in those of longer bonds. Of the couplings, 3 are too small to tell from none, and taken as none. The fit misses the energies by 0.09 meV per spin, where those energies span 14 meV per spin.", "All of one atom's couplings add up to: Ru +18.3 meV.", "In the model this order is stable against every small turn, so no spiral, canting or other order lies lower.", "The magnons are from linear spin-wave theory without anisotropy. Their stiffness is the geometric mean of three principal values that run from 5.8 to 140 meV Å².", "The remaining notes are on the crystal's structure and ground state.", "The magnetic order is undecided, since the lowest states are too close to rank with confidence.", "The crystal has moments on Ru, which has no U, and in our tests on such compounds so narrow a gap in r²SCAN+U was typically a seventh of HSE06's.", "The ground state leaves out spin–orbit coupling, which is strong on Ru, and can change or remove the moments, and with them the order and any gap."]}, "run_times": {"this_property": ["r²SCAN+U single point, 26 runs (spin-polarised): from 20 s (18 atoms, 90 k-points) to 71 s (36 atoms, 40 k-points) on 16 vCPUs (AMD EPYC), summing to 17 min.", "UppASD, classical Heisenberg Monte Carlo temperature scan with the model's ground state and spin waves (1 spin and 9 couplings per cell, supercells of some thousands of spins): 18 s on 16 vCPUs (Intel Xeon).", "Together these used 4.6 vCPU-hours."]}}